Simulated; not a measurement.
{"material": "I4/mcm Mo₅Si₃(100) on Pnnm Pd₂B(010)", "family": "joints between two conductors", "design": {"substrate": "Pd2B", "film": "Mo5Si3", "fit": 1}, "method": "One abrupt interface between two stoichiometric slabs in vacuum, at 0 K, with the film strained to the substrate. Each crystal was relaxed beforehand in r²SCAN+rVV10 in VASP. The learned potential PET-MAD ranked its faces and endings, and with D3 chose the arrangement, and but for a ferromagnet set the film's thinning and inner displacements and each slab's far face, which DFT holds as they are. r²SCAN+rVV10 in our DFT code (PAW, 480 eV, dipole correction) relaxed up to 6 Å on each side of the interface, and the same atoms of each slab alone, for up to three pairs of endings. The values are those of the pair with the highest work of separation less what its two cuts cost in the potential.", "check_against_measurements": {"summary": "The works were compared with published values for 30 pairs. The 6 pairs of solid elements, whose values rest on estimated surface energies, were 0.27 J/m² off (root mean square), but the 24 of a metal on a carbide, nitride or boride, mostly measured as liquid drops and then raised by 28% (the median by which the solid metals' calculated surface energies exceed their liquids' measured surface tensions), were 1.3 J/m² too high on average, and their differences hardly beat predicting none (1.15 against 1.26 J/m²). The work functions of 41 faces, nearly all of elements, were 0.31 eV off, and 0.11 eV too low on average. Works between other compounds, and the distance, are unchecked. About a fifth of the library was added after this comparison: most of its magnets, ordered alloys and semimetals, every crystal of over 24 atoms, and those with Pr, Nd or a noble gas.", "properties": {"work of separation": {"bar": "missed, with an error in a change of 1.18 J/m², against a bar of 0.45 and 1.44 for predicting no change", "least_change_taken_as_resolved": "1.45 J/m²"}, "contact potential": {"bar": "missed, with an error in a change of 0.41 eV, against a bar of 0.30 and 0.82 for predicting no change", "least_change_taken_as_resolved": "0.45 eV"}}}, "known_limit": "Where a line on other endings gives only their values, their warnings weren't printed. Such an ending may have a field, charge in its bands, next to no gap or rearranged atoms, as about half of those in a test of junctions did.", "warnings": ["Nothing tests whether the two crystals would react, or whether this interface could be grown. Other faces, endings or oxygen contents can give very different values."], "caution": "Some of these results are doubtful; see the notes after them.", "substrate": {"formula": "Pd2B", "space_group": "Pnnm", "lattice_lengths_A": [4.702, 5.133, 3.137], "face": "(010)", "cells_in_the_ending": 1, "outer_planes_before_relaxing": "Pd, B at 0.8 Å, Pd at 1.6 Å, Pd at 2.6 Å", "bare_work_function_eV": 4.59}, "film": {"formula": "Mo5Si3", "space_group": "I4/mcm", "lattice_lengths_A": [9.634, 9.634, 4.892], "face": "(100)", "cells_in_the_ending": 1, "outer_planes_before_relaxing": "Mo₂, Mo₂Si₂ at 0.7 Å, Mo₂ at 1.5 Å, Si₂ at 2.4 Å", "bare_work_function_eV": 4.23}, "fit": "1 cell of Mo₅Si₃(100) on 3 of Pd₂B(010), with [001] along [100], in 44.2 Å² and 93 atoms; the film is strained by −2.3% and −3.9% in the plane and +2.3% along its normal", "values": {"work_of_separation_J_per_m2": 3.63, "shortest_distance_across_A": 2.17, "contact_potential_eV": -0.36}, "standard_errors": {}, "definitions": {"work_of_separation_J_per_m2": "The energy to part the interface into two relaxed slabs, with the film still strained.", "shortest_distance_across_A": "The shortest distance between an atom of the substrate and one of the film.", "contact_potential_eV": "The film's work function less the substrate's, on the bare faces that join."}, "search": ["the learned potential PET-MAD, with D3's dispersion, relaxed 30 placings of 3 pairs of endings, and has a work of separation of 3.89 J/m² for this one", "Pd₂B ends, before relaxing and in one cell of its face, in Pd, B at 0.8 Å, Pd at 1.6 Å, Pd at 2.6 Å", "Mo₅Si₃ ends, before relaxing and in one cell of its face, in Mo₂, Mo₂Si₂ at 0.7 Å, Mo₂ at 1.5 Å, Si₂ at 2.4 Å"], "other_endings": ["in the same DFT with Mo₅Si₃ ending in Mo₂, Si₂ at 1.0 Å, Mo₂ at 1.9 Å, Mo₂Si₂ at 2.7 Å, which ranks 0.19 J/m² behind: contact potential −0.40 eV and work of separation 3.24 J/m²", "in the same DFT with Mo₅Si₃ ending in Si₂, Mo₂ at 0.5 Å, Mo₂ at 1.0 Å, Si₂ at 1.6 Å, which ranks 0.60 J/m² behind: contact potential +0.02 eV and work of separation 3.03 J/m²"], "bonding": "shortest distance across 2.17 Å (Mo–B, the film's atom first); contacts within 1.17 times their covalent radii and 0.7 Å of both atoms' shortest: Mo–B 11.3 per nm² at 2.17–2.43 Å, Si–Pd 4.5 per nm² at 2.37–2.40 Å, Mo–Pd 22.6 per nm² at 2.64–2.94 Å", "structure": {"cell_A": [[0.0, 4.702, 0.0], [-9.41, 0.0, 0.0], [0.0, 0.0, 40.32]], "symbols": "Pd B Pd Pd B Pd Pd B Pd Pd B Pd Pd B Pd Pd B Pd Pd B Pd Pd B Pd Pd B Pd Pd B Pd Pd B Pd Pd B Pd Pd B Pd Pd B Pd Pd B Pd Si Si Mo Mo Mo Mo Si Si Mo Mo Mo Mo Si Si Mo Mo Si Si Mo Mo Mo Mo Si Si Mo Mo Mo Mo Si Si Mo Mo Si Si Mo Mo Mo Mo Si Si Mo Mo Mo Mo Si Si Mo Mo", "substrate_atoms": 45, "positions_from_the_learned_potential_A": [[-4.71, 3.56, 6.83], [-6.28, 0.02, 7.45], [-4.71, 1.19, 8.21], [-6.27, 3.53, 9.27], [-4.71, 2.34, 10.01], [-6.28, 1.19, 10.82], [-4.71, 3.54, 11.78], [-6.27, 0.0, 12.58], [-4.7, 1.12, 13.45], [-6.25, 3.51, 14.38], [-4.71, 2.35, 15.3], [-6.33, 1.18, 15.89], [-4.65, 3.7, 16.92], [-6.37, 4.57, 17.6], [-5.17, 1.38, 18.46], [-1.57, 3.56, 6.83], [-3.14, 0.02, 7.45], [-1.57, 1.19, 8.21], [-3.14, 3.53, 9.27], [-1.57, 2.34, 10.01], [-3.14, 1.19, 10.82], [-1.57, 3.54, 11.78], [-3.14, 0.0, 12.58], [-1.58, 1.12, 13.39], [-3.21, 3.41, 14.27], [-1.61, 2.3, 15.09], [-3.1, 1.45, 16.38], [-1.53, 3.92, 16.32], [-3.12, 1.39, 18.56], [-2.38, 3.57, 18.64], [-7.84, 3.56, 6.83], [-0.0, 0.02, 7.45], [-7.84, 1.19, 8.21], [-0.0, 3.53, 9.27], [-7.84, 2.34, 10.01], [-0.0, 1.19, 10.82], [-7.84, 3.54, 11.78], [0.0, 0.0, 12.58], [-7.83, 1.15, 13.37], [-9.37, 3.44, 14.2], [-7.85, 2.4, 15.15], [-0.02, 1.33, 16.0], [-8.05, 3.59, 16.95], [-0.3, 0.05, 17.84], [-7.95, 1.2, 18.37], [-6.97, 1.29, 33.49], [-0.63, 3.64, 33.49], [-4.58, 1.28, 32.79], [-3.03, 3.62, 32.79], [-7.8, 3.64, 32.36], [-9.22, 1.29, 32.36], [-5.38, 3.64, 31.94], [-2.23, 1.28, 31.94], [-1.21, 3.64, 30.97], [-6.39, 1.29, 30.97], [-3.8, 2.46, 30.23], [-3.8, 0.11, 30.23], [-8.51, 2.47, 30.21], [-8.51, 0.11, 30.21], [-6.38, 3.64, 29.47], [-1.22, 1.29, 29.47], [-2.21, 3.64, 28.58], [-5.39, 1.28, 28.58], [-9.22, 3.64, 28.03], [-7.8, 1.28, 28.04], [-3.09, 1.28, 27.53], [-4.51, 3.64, 27.53], [-0.69, 1.31, 26.96], [-6.91, 3.61, 26.97], [-5.91, 1.28, 26.09], [-1.69, 3.64, 26.09], [-8.51, 0.11, 25.33], [-8.5, 2.46, 25.31], [-3.8, 0.11, 25.32], [-3.8, 2.46, 25.32], [-1.69, 1.29, 24.56], [-5.92, 3.63, 24.57], [-6.91, 1.27, 23.66], [-0.68, 3.64, 23.67], [-4.51, 1.28, 23.16], [-3.08, 3.64, 23.17], [-7.81, 3.63, 22.6], [-9.19, 1.29, 22.57], [-5.42, 3.66, 22.11], [-2.19, 1.27, 22.08], [-1.22, 3.64, 21.15], [-6.38, 1.29, 21.14], [-3.82, 2.46, 20.57], [-3.83, 0.13, 20.52], [-8.53, 2.49, 20.29], [-8.51, 0.09, 20.39], [-6.33, 3.69, 19.66], [-1.24, 1.21, 19.62]], "relaxed_positions_A": [[-4.71, 3.56, 6.83], [-6.28, 0.02, 7.45], [-4.71, 1.19, 8.21], [-6.27, 3.53, 9.27], [-4.71, 2.34, 10.01], [-6.28, 1.19, 10.82], [-4.71, 3.54, 11.78], [-6.27, 0.0, 12.58], [-4.7, 1.11, 13.46], [-6.24, 3.5, 14.36], [-4.7, 2.33, 15.29], [-6.33, 1.18, 15.92], [-4.67, 3.7, 16.91], [-6.39, 4.53, 17.61], [-5.19, 1.36, 18.47], [-1.57, 3.56, 6.83], [-3.14, 0.02, 7.45], [-1.57, 1.19, 8.21], [-3.14, 3.53, 9.27], [-1.57, 2.34, 10.01], [-3.14, 1.19, 10.82], [-1.57, 3.54, 11.78], [-3.14, 0.0, 12.58], [-1.58, 1.09, 13.42], [-3.19, 3.39, 14.26], [-1.58, 2.28, 15.12], [-3.1, 1.45, 16.38], [-1.56, 3.91, 16.35], [-3.12, 1.36, 18.6], [-2.42, 3.6, 18.66], [-7.84, 3.56, 6.83], [-0.0, 0.02, 7.45], [-7.84, 1.19, 8.21], [-0.0, 3.53, 9.27], [-7.84, 2.34, 10.01], [-0.0, 1.19, 10.82], [-7.84, 3.54, 11.78], [0.0, 0.0, 12.58], [-7.84, 1.14, 13.38], [-9.37, 3.44, 14.22], [-7.82, 2.4, 15.15], [0.01, 1.26, 15.94], [-8.07, 3.55, 16.96], [-0.32, 0.1, 17.8], [-7.96, 1.15, 18.41], [-6.97, 1.3, 33.58], [-0.63, 3.66, 33.58], [-4.58, 1.29, 32.88], [-3.03, 3.64, 32.88], [-7.8, 3.66, 32.44], [-9.22, 1.31, 32.44], [-5.38, 3.65, 32.03], [-2.23, 1.3, 32.02], [-1.21, 3.65, 31.06], [-6.39, 1.3, 31.06], [-3.8, 2.47, 30.31], [-3.8, 0.12, 30.32], [-8.51, 2.48, 30.3], [-8.51, 0.13, 30.3], [-6.38, 3.65, 29.56], [-1.22, 1.3, 29.56], [-2.21, 3.65, 28.66], [-5.39, 1.3, 28.66], [-9.22, 3.65, 28.12], [-7.8, 1.3, 28.12], [-3.09, 1.3, 27.61], [-4.51, 3.65, 27.62], [-0.69, 1.32, 27.05], [-6.91, 3.63, 27.05], [-5.91, 1.3, 26.18], [-1.69, 3.65, 26.18], [-8.51, 0.12, 25.41], [-8.5, 2.47, 25.4], [-3.8, 0.13, 25.4], [-3.8, 2.48, 25.41], [-1.68, 1.3, 24.6], [-5.93, 3.65, 24.65], [-6.93, 1.29, 23.73], [-0.68, 3.66, 23.73], [-4.53, 1.3, 23.23], [-3.08, 3.65, 23.23], [-7.8, 3.64, 22.66], [-9.21, 1.3, 22.61], [-5.41, 3.65, 22.18], [-2.21, 1.3, 22.12], [-1.25, 3.65, 21.18], [-6.36, 1.3, 21.16], [-3.83, 2.48, 20.59], [-3.84, 0.13, 20.56], [-8.53, 2.49, 20.33], [-8.51, 0.08, 20.45], [-6.33, 3.69, 19.72], [-1.22, 1.21, 19.63]], "largest_force_eV_per_A": 0.053}, "notes_on_the_results": {"warnings": ["The interface has rearranged, moving an atom of Pd in Pd₂B by 2.6 Å. The work includes that, and another search could end elsewhere."]}, "run_times": ["structure search with the learned potential PET-MAD and D3 (93 atoms): 167 s on 16 vCPUs (Intel Xeon).", "r²SCAN+rVV10 relaxation of a slab in our DFT code, 7 runs (45 to 93 atoms): 44 to 286 s each on 16 vCPUs (AMD EPYC, Intel Xeon).", "r²SCAN+rVV10 single point of a slab in our DFT code, 7 runs (45 to 93 atoms): 41 to 205 s each on 16 vCPUs (AMD EPYC)."]}